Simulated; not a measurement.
{"material": "NbB₂ on InAlP₂(001)", "family": "semiconductors under one contact", "design": {"semiconductor": "InAlP2", "face": "(001)", "contact": "NbB2"}, "name": "NbB₂ on InAlP₂(001)", "semiconductor": "InAlP2", "semiconductor_face": "(001)", "contact": "NbB2", "contact_structure": "AlB₂ type", "contact_space_group": "P6/mmm", "spin": "none, so any magnetic order is left out", "terminating_element": null, "segregated_element": null, "method": "Periodic cells of alternating semiconductor and contact, each with two interfaces and its own orientation of the contact, which takes the strain. The learned potential PET-MAD chose each cell's endings and arrangement. Our DFT code then relaxed all but the semiconductor's middle in r²SCAN (PAW, 480 eV). A barrier joins r²SCAN's Fermi level to the bulk's HSE06 band edges through the electrostatic potential in that middle, with spin–orbit coupling in the valence edge. It and the interface energy are means of the cell's two interfaces. The interface energy is against the bulk semiconductor and the strained contact, whose strain energy is the learned potential's, at the chemical potentials given, which are in the middle of any range that is left free, and against the pure element for any added atoms. That with no reservoir has each cell at the potentials that favour it least, of those that the two crystals allow with the difference between the two mixed elements held as given. A relaxation has settled once its forces are under 0.12 eV/Å and the next step promises under 0.03 eV, or once they are under 0.35 eV/Å and two steps have gained under 0.03 eV.", "check_against_measurements": {"summary": "The calculated electron barriers were compared with 84 published values, for cleanly laid metals and a few silicides on 16 semiconductors, and their difference between two semiconductors under one contact was 0.42 eV off (root mean square), or 0.38 eV without two partly finished cases. Diamond, SiC, GaN and ZnO were then set aside, as their barriers had been 0.6 to 1.2 eV off in separate checks of changing the contact, and on the other eleven it was 0.30 eV off, against 0.58 eV for predicting none, with barriers that were 0.16 eV too low on average, and nearly 0.4 eV on ZnS, ZnTe and CdTe. The difference between two contacts on one III–V crystal was worse than predicting none, and so was that between two nitrides or other such compounds on Si or Ge. On Ge, counting a later comparison, six of the seven contacts that were calculated under 0.35 eV measure 0.49 to 0.60. The ordered alloys, InAs, GaSb, AlSb, AlP, BP, BAs, BeTe, CdSe, the polar faces of CdS, compound contacts on any of these but Si and Ge, hole barriers, interface energies and the effect of changing the face are unchecked.", "properties": {"electron barrier": {"bar": "missed, with an error in a change of 0.42 eV, against a bar of 0.40 and 1.50 for predicting no change, once two partly finished cases are counted", "least_change_taken_as_resolved": "0.45 eV"}}, "failed": {"a barrier's change between two contacts on one III–V crystal": "an error in a change of 0.22 eV, against a bar of 0.40 and 0.17 for predicting no change", "a barrier's change between two nitrides or other such compounds on Si or Ge": "an error in a change of 0.36 eV, against a bar of 0.40 and 0.26 for predicting no change"}}, "notes": ["every interface is clean and at 0 K; the search lets the outer 3 to 4 Å of each crystal mix, which for a reactive metal can take up most or all of the contact, as that may be only 11 Å thick", "the search is short and can miss the lowest arrangement, and the barriers have no image lowering or band bending", "the k-mesh is shifted to leave out the zone's centre, so states at a band's very edge aren't sampled; a negative barrier means that the Fermi level lies in the band, and its size is rough", "VASP supplied the band edges' small steps from the k-mesh to the true extrema, and the spin–orbit shift", "the two mixed elements' chemical potentials differ as the energies of formation of InP and AlP do, or as nearly as the contact allows", "InAlP₂ is an ordered crystal, which stands for the alloy with equal parts"], "caution": "Some of these results are doubtful; see the notes after them.", "electron_barrier_eV": 0.99, "hole_barrier_eV": 1.24, "hse06_band_gap_eV": 2.23, "interface_energy_J_per_m2": 1.03, "interface_energy_with_no_reservoir_J_per_m2": 2.25, "values_are": "means over the cells", "cells_without_a_result": 0, "barrier_standard_error_eV": 0.12, "barrier_standard_error_is": "from these cells' scatter", "chemical_potentials_against_the_elements_eV": {"In": -0.36, "Al": -1.1, "P": -0.36, "Nb": -1.13, "B": -0.57}, "cells": [{"contact_face": "(0001)", "contact_strains_percent": [5.6, 1.6], "area_angstrom2": 80.5, "formula": "Al20B72In21Nb45P46", "electron_barrier_eV": 0.78, "hole_barrier_eV": 1.45, "interface_energy_J_per_m2": 0.8, "k_mesh": [6, 2, 1], "largest_force_eV_per_angstrom": 0.058, "relaxation_settled": true, "thickest_mixed_layer_angstrom": 0.0, "contact_atoms": 117, "contact_atoms_over_3.6_angstrom_from_the_semiconductors": 86, "structure_from_the_learned_potential": {"lattice_angstrom": [[4.012, 4.012, 0.0], [-12.035, 8.024, 0.0], [-1.579, 1.078, 39.523]], "species": ["Nb", "Nb", "Nb", "Nb", "Nb", "Nb", "Nb", "Nb", "Nb", "B", "B", "B", "B", "B", "B", "B", "B", "B", "B", "B", "B", "B", "B", "B", "B", "B", "B", "Nb", "Nb", "Nb", "Nb", "Nb", "Nb", "Nb", "Nb", "Nb", "P", "P", "P", "P", "P", "P", "In", "In", "In", "In", "In", "P", "P", "P", "P", "P", "Al", "Al", "Al", "Al", "Al", "P", "P", "P", "P", "P", "In", "In", "In", "In", "In", "P", "P", "P", "P", "P", "Al", "Al", "Al", "Al", "Al", "P", "P", "P", "P", "P", "In", "In", "In", "In", "In", "P", "P", "P", "P", "P", "Al", "Al", "Al", "Al", "Al", "P", "P", "P", "P", "P", "In", "In", "In", "In", "In", "P", "P", "P", "P", "P", "Al", "Al", "Al", "Al", "In", "Al", "P", "P", "P", "P", "P", "Nb", "Nb", "Nb", "Nb", "Nb", "Nb", "Nb", "Nb", "Nb", "B", "B", "B", "B", "B", "B", "B", "B", "B", "B", "B", "B", "B", "B", "B", "B", "B", "B", "Nb", "Nb", "Nb", "Nb", "Nb", "Nb", "Nb", "Nb", "Nb", "B", "B", "B", "B", "B", "B", "B", "B", "B", "B", "B", "B", "B", "B", "B", "B", "B", "B", "Nb", "Nb", "Nb", "Nb", "Nb", "Nb", "Nb", "Nb", "Nb", "B", "B", "B", "B", "B", "B", "B", "B", "B", "B", "B", "B", "B", "B", "B", "B", "B", "B"], "cartesian_positions_angstrom": [[-7.163, 11.294, -16.519], [-1.372, 1.487, -16.506], [-2.708, 6.824, -16.512], [-5.825, 5.934, -16.511], [-4.929, 9.058, -16.511], [1.755, 2.381, -16.506], [-8.043, 8.173, -16.508], [-0.478, 4.6, -16.502], [-3.605, 3.704, -16.503], [-9.364, 6.85, -14.904], [-6.716, 9.492, -14.89], [0.417, 1.053, -14.886], [-6.256, 7.719, -14.887], [-5.404, 4.143, -14.887], [-2.282, 5.026, -14.868], [-9.837, 8.62, -14.872], [-4.054, 5.481, -14.875], [1.316, 4.162, -14.866], [-0.925, 6.373, -14.86], [-0.03, 2.824, -14.857], [-7.588, 6.387, -14.863], [3.068, 3.712, -14.857], [-4.494, 7.252, -14.864], [-1.812, 3.258, -14.851], [0.849, 5.948, -14.842], [-8.507, 9.954, -14.84], [-3.145, 8.62, -14.846], [-7.126, 11.305, -13.4], [-2.69, 6.829, -13.394], [-4.977, 9.084, -13.366], [-0.46, 4.572, -13.33], [-8.01, 8.13, -13.327], [-3.647, 3.749, -13.323], [-5.791, 5.943, -13.327], [1.709, 2.368, -13.301], [-1.35, 1.454, -13.304], [-9.362, 6.938, -11.691], [0.412, 0.82, -11.608], [1.292, 4.239, -11.541], [-5.528, 3.974, -11.51], [-6.212, 7.873, -11.511], [-2.036, 4.034, -11.449], [1.972, 2.126, -10.068], [-5.983, 5.915, -9.886], [-1.953, 6.02, -9.863], [-1.943, 2.05, -9.839], [-6.029, 9.726, -9.645], [-8.136, 10.03, -8.35], [-3.987, 6.051, -8.322], [0.028, 6.042, -8.282], [0.066, 2.067, -8.284], [-7.948, 5.948, -8.261], [-0.001, 0.034, -7.031], [-3.993, 4.036, -7.007], [-8.054, 8.013, -7.016], [0.006, 4.044, -6.971], [-3.982, 7.998, -6.944], [-10.042, 8.007, -5.718], [-1.974, 8.022, -5.685], [-6.034, 8.029, -5.719], [2.026, 4.015, -5.703], [-2.005, 4.02, -5.694], [-6.018, 10.03, -4.14], [-2.006, 6.018, -4.14], [-6.018, 6.018, -4.14], [2.006, 2.006, -4.14], [-2.006, 2.006, -4.14], [-8.024, 6.018, -2.588], [0.0, 6.018, -2.588], [-4.012, 6.018, -2.588], [-8.024, 10.03, -2.588], [0.0, 2.006, -2.588], [-8.024, 8.024, -1.294], [-4.012, 4.012, -1.294], [-4.012, 8.024, -1.294], [0.0, 0.0, -1.294], [0.0, 4.012, -1.294], [-10.03, 8.024, 0.0], [-2.006, 8.024, 0.0], [-6.018, 8.024, 0.0], [2.006, 4.012, 0.0], [-2.006, 4.012, 0.0], [-6.018, 10.03, 1.552], [-2.006, 6.018, 1.552], [-6.018, 6.018, 1.552], [2.006, 2.006, 1.552], [-2.006, 2.006, 1.552], [-8.024, 6.018, 3.104], [0.0, 6.018, 3.104], [-4.012, 6.018, 3.104], [-8.024, 10.03, 3.104], [0.0, 2.006, 3.104], [-8.024, 8.024, 4.398], [-4.012, 4.012, 4.398], [-4.012, 8.024, 4.398], [0.0, 0.0, 4.398], [0.0, 4.012, 4.398], [-10.031, 8.007, 5.719], [-2.014, 7.947, 5.643], [-6.023, 8.019, 5.714], [2.023, 4.046, 5.718], [-2.004, 4.036, 5.711], [-5.941, 5.925, 7.14], [-9.982, 10.042, 7.223], [-6.034, 10.025, 7.292], [-2.068, 2.05, 7.285], [-2.097, 6.024, 7.302], [-7.935, 5.783, 8.654], [0.05, 2.225, 8.71], [-0.086, 6.282, 8.793], [-8.056, 9.886, 8.895], [-4.106, 5.883, 8.888], [-0.016, 4.251, 9.881], [-7.776, 7.736, 9.862], [-4.095, 7.912, 10.048], [-4.045, 4.026, 10.457], [0.598, 1.313, 10.989], [-8.358, 10.483, 11.177], [-1.793, 4.016, 11.404], [-6.038, 8.258, 11.407], [-2.265, 7.533, 11.433], [1.602, 4.719, 11.481], [-9.384, 7.515, 11.483], [-2.891, 2.547, 13.208], [0.161, 3.477, 13.219], [-6.488, 10.116, 13.224], [-4.245, 7.887, 13.228], [-7.433, 7.084, 13.239], [-2.094, 5.707, 13.239], [3.259, 4.277, 13.291], [-5.177, 4.76, 13.294], [-9.639, 9.236, 13.318], [-6.964, 5.243, 14.746], [-0.286, 5.231, 14.75], [-5.602, 6.583, 14.753], [-0.712, 7.009, 14.755], [-4.722, 9.678, 14.759], [-1.174, 2.102, 14.769], [-3.379, 4.353, 14.771], [-1.617, 3.882, 14.777], [-6.065, 8.342, 14.779], [-3.834, 6.136, 14.778], [1.484, 4.773, 14.787], [0.591, 1.661, 14.788], [-7.848, 8.789, 14.798], [-10.971, 7.899, 14.804], [1.938, 3.007, 14.803], [-9.202, 7.441, 14.807], [-8.301, 10.558, 14.809], [-2.487, 7.487, 14.807], [-2.948, 2.557, 16.41], [-7.401, 7.013, 16.413], [-5.17, 4.791, 16.414], [-2.052, 5.684, 16.412], [-4.276, 7.912, 16.414], [0.159, 3.449, 16.419], [-6.509, 10.123, 16.422], [3.286, 4.332, 16.431], [-9.643, 9.238, 16.436], [-1.165, 2.116, 18.073], [1.955, 3.006, 18.078], [-3.388, 4.347, 18.068], [-0.271, 5.238, 18.07], [-5.613, 6.574, 18.066], [-2.494, 7.467, 18.069], [-7.846, 8.798, 18.075], [-4.722, 9.692, 18.071], [-10.97, 7.906, 18.078], [1.499, 4.781, 18.07], [0.607, 1.66, 18.076], [-0.723, 7.012, 18.068], [-1.62, 3.89, 18.069], [-6.962, 5.228, 18.067], [-3.842, 6.122, 18.07], [-9.193, 7.452, 18.072], [-6.072, 8.344, 18.069], [-8.303, 10.573, 18.076], [-2.949, 2.56, 19.718], [0.17, 3.452, 19.72], [-5.175, 4.787, 19.718], [-2.055, 5.68, 19.716], [-7.403, 7.014, 19.717], [-4.282, 7.906, 19.714], [-9.633, 9.244, 19.72], [-6.511, 10.134, 19.716], [3.291, 4.342, 19.719], [-1.161, 2.12, 21.367], [1.961, 3.009, 21.366], [-3.391, 4.346, 21.367], [-0.27, 5.239, 21.368], [-5.618, 6.57, 21.362], [-2.498, 7.462, 21.364], [-7.844, 8.802, 21.363], [-4.724, 9.692, 21.364], [-10.965, 7.912, 21.364], [1.503, 4.785, 21.363], [0.614, 1.664, 21.364], [-0.728, 7.011, 21.365], [-1.618, 3.892, 21.366], [-6.965, 5.224, 21.363], [-3.847, 6.116, 21.366], [-9.191, 7.456, 21.363], [-6.073, 8.344, 21.363], [-8.299, 10.578, 21.359]]}, "structure_relaxed_in_r2scan": {"lattice_angstrom": [[4.012, 4.012, 0.0], [-12.035, 8.024, 0.0], [-1.568, 1.107, 39.37]], "species": ["Nb", "Nb", "Nb", "Nb", "Nb", "Nb", "Nb", "Nb", "Nb", "B", "B", "B", "B", "B", "B", "B", "B", "B", "B", "B", "B", "B", "B", "B", "B", "B", "B", "Nb", "Nb", "Nb", "Nb", "Nb", "Nb", "Nb", "Nb", "Nb", "P", "P", "P", "P", "P", "P", "In", "In", "In", "In", "In", "P", "P", "P", "P", "P", "Al", "Al", "Al", "Al", "Al", "P", "P", "P", "P", "P", "In", "In", "In", "In", "In", "P", "P", "P", "P", "P", "Al", "Al", "Al", "Al", "Al", "P", "P", "P", "P", "P", "In", "In", "In", "In", "In", "P", "P", "P", "P", "P", "Al", "Al", "Al", "Al", "Al", "P", "P", "P", "P", "P", "In", "In", "In", "In", "In", "P", "P", "P", "P", "P", "Al", "Al", "Al", "Al", "In", "Al", "P", "P", "P", "P", "P", "Nb", "Nb", "Nb", "Nb", "Nb", "Nb", "Nb", "Nb", "Nb", "B", "B", "B", "B", "B", "B", "B", "B", "B", "B", "B", "B", "B", "B", "B", "B", "B", "B", "Nb", "Nb", "Nb", "Nb", "Nb", "Nb", "Nb", "Nb", "Nb", "B", "B", "B", "B", "B", "B", "B", "B", "B", "B", "B", "B", "B", "B", "B", "B", "B", "B", "Nb", "Nb", "Nb", "Nb", "Nb", "Nb", "Nb", "Nb", "Nb", "B", "B", "B", "B", "B", "B", "B", "B", "B", "B", "B", "B", "B", "B", "B", "B", "B", "B"], "cartesian_positions_angstrom": [[-7.174, 11.255, -16.506], [-1.375, 1.465, -16.491], [-2.729, 6.781, -16.48], [-5.844, 5.898, -16.476], [-4.931, 9.022, -16.483], [1.758, 2.356, -16.485], [-8.058, 8.151, -16.481], [-0.48, 4.582, -16.481], [-3.628, 3.666, -16.473], [-9.366, 6.828, -14.882], [-6.721, 9.456, -14.843], [0.427, 1.037, -14.865], [-6.273, 7.692, -14.852], [-5.426, 4.1, -14.84], [-2.298, 4.997, -14.839], [-9.848, 8.59, -14.836], [-4.065, 5.458, -14.807], [1.313, 4.129, -14.852], [-0.936, 6.345, -14.79], [-0.039, 2.793, -14.816], [-7.602, 6.361, -14.796], [3.058, 3.674, -14.823], [-4.507, 7.213, -14.799], [-1.811, 3.23, -14.818], [0.832, 5.914, -14.796], [-8.499, 9.937, -14.802], [-3.144, 8.591, -14.783], [-7.123, 11.296, -13.39], [-2.696, 6.784, -13.338], [-4.992, 9.044, -13.362], [-0.485, 4.524, -13.336], [-8.038, 8.122, -13.299], [-3.635, 3.728, -13.314], [-5.817, 5.928, -13.293], [1.706, 2.343, -13.27], [-1.362, 1.402, -13.321], [-9.371, 6.899, -11.689], [0.375, 0.84, -11.611], [1.262, 4.271, -11.546], [-5.462, 3.985, -11.531], [-6.246, 7.885, -11.506], [-2.062, 4.153, -11.425], [2.069, 2.143, -10.154], [-5.979, 5.913, -9.903], [-2.005, 6.109, -9.822], [-1.935, 2.088, -9.869], [-6.002, 9.718, -9.623], [-8.123, 10.034, -8.349], [-4.019, 6.061, -8.28], [0.031, 6.057, -8.301], [0.103, 2.068, -8.342], [-7.932, 5.947, -8.24], [-0.003, 0.052, -7.052], [-3.991, 4.028, -6.997], [-8.059, 8.02, -7.013], [0.01, 4.034, -7.006], [-3.991, 8.005, -6.92], [-10.052, 8.014, -5.712], [-1.974, 8.02, -5.672], [-6.044, 8.033, -5.701], [2.022, 4.022, -5.71], [-1.992, 4.02, -5.694], [-6.018, 10.03, -4.14], [-2.006, 6.018, -4.14], [-6.018, 6.018, -4.14], [2.006, 2.006, -4.14], [-2.006, 2.006, -4.14], [-8.024, 6.018, -2.588], [0.0, 6.018, -2.588], [-4.012, 6.018, -2.588], [-8.024, 10.03, -2.588], [0.0, 2.006, -2.588], [-8.024, 8.024, -1.294], [-4.012, 4.012, -1.294], [-4.012, 8.024, -1.294], [0.0, 0.0, -1.294], [0.0, 4.012, -1.294], [-10.03, 8.024, 0.0], [-2.006, 8.024, 0.0], [-6.018, 8.024, 0.0], [2.006, 4.012, 0.0], [-2.006, 4.012, 0.0], [-6.018, 10.03, 1.552], [-2.006, 6.018, 1.552], [-6.018, 6.018, 1.552], [2.006, 2.006, 1.552], [-2.006, 2.006, 1.552], [-8.024, 6.018, 3.104], [0.0, 6.018, 3.104], [-4.012, 6.018, 3.104], [-8.024, 10.03, 3.104], [0.0, 2.006, 3.104], [-8.024, 8.024, 4.398], [-4.012, 4.012, 4.398], [-4.012, 8.024, 4.398], [0.0, 0.0, 4.398], [0.0, 4.012, 4.398], [-10.033, 8.012, 5.72], [-2.012, 7.95, 5.646], [-6.025, 8.016, 5.715], [2.019, 4.045, 5.721], [-2.005, 4.039, 5.718], [-5.932, 5.921, 7.161], [-9.987, 10.041, 7.249], [-6.034, 10.024, 7.299], [-2.085, 2.049, 7.298], [-2.095, 6.033, 7.326], [-7.94, 5.769, 8.663], [0.038, 2.222, 8.734], [-0.086, 6.309, 8.825], [-8.049, 9.869, 8.904], [-4.103, 5.884, 8.911], [-0.024, 4.264, 9.895], [-7.776, 7.717, 9.878], [-4.116, 7.906, 10.088], [-4.067, 4.05, 10.55], [0.579, 1.372, 11.035], [-8.329, 10.525, 11.194], [-1.776, 4.003, 11.457], [-6.056, 8.252, 11.444], [-2.294, 7.532, 11.471], [1.566, 4.743, 11.518], [-9.344, 7.48, 11.527], [-2.867, 2.559, 13.226], [0.167, 3.508, 13.233], [-6.469, 10.119, 13.237], [-4.243, 7.906, 13.223], [-7.415, 7.083, 13.267], [-2.06, 5.71, 13.267], [3.249, 4.283, 13.292], [-5.18, 4.752, 13.301], [-9.643, 9.216, 13.313], [-6.96, 5.239, 14.728], [-0.271, 5.238, 14.748], [-5.585, 6.592, 14.737], [-0.71, 7.013, 14.743], [-4.72, 9.693, 14.744], [-1.163, 2.116, 14.75], [-3.361, 4.366, 14.754], [-1.613, 3.88, 14.797], [-6.072, 8.34, 14.794], [-3.832, 6.133, 14.744], [1.482, 4.769, 14.803], [0.587, 1.647, 14.776], [-7.84, 8.793, 14.777], [-10.96, 7.916, 14.78], [1.955, 3.017, 14.78], [-9.206, 7.445, 14.816], [-8.311, 10.547, 14.784], [-2.468, 7.502, 14.81], [-2.959, 2.548, 16.426], [-7.406, 7.002, 16.425], [-5.165, 4.798, 16.425], [-2.048, 5.701, 16.426], [-4.269, 7.917, 16.412], [0.156, 3.441, 16.429], [-6.518, 10.118, 16.429], [3.291, 4.334, 16.441], [-9.643, 9.243, 16.454], [-1.157, 2.128, 18.032], [1.967, 3.015, 18.036], [-3.373, 4.361, 18.03], [-0.265, 5.246, 18.024], [-5.601, 6.588, 18.019], [-2.484, 7.481, 18.034], [-7.836, 8.805, 18.034], [-4.715, 9.701, 18.026], [-10.959, 7.912, 18.028], [1.491, 4.776, 18.033], [0.603, 1.654, 18.034], [-0.732, 7.006, 18.024], [-1.621, 3.89, 18.028], [-6.967, 5.22, 18.015], [-3.846, 6.117, 18.016], [-9.198, 7.445, 18.039], [-6.075, 8.336, 18.025], [-8.304, 10.567, 18.026], [-2.958, 2.564, 19.644], [0.177, 3.448, 19.662], [-5.171, 4.786, 19.646], [-2.05, 5.683, 19.667], [-7.4, 7.008, 19.652], [-4.288, 7.907, 19.655], [-9.627, 9.249, 19.656], [-6.51, 10.138, 19.643], [3.291, 4.342, 19.653], [-1.151, 2.126, 21.281], [1.973, 3.019, 21.284], [-3.382, 4.354, 21.296], [-0.259, 5.251, 21.278], [-5.612, 6.576, 21.292], [-2.497, 7.473, 21.295], [-7.83, 8.808, 21.28], [-4.714, 9.701, 21.29], [-10.951, 7.915, 21.273], [1.504, 4.783, 21.283], [0.608, 1.657, 21.283], [-0.733, 7.01, 21.285], [-1.624, 3.886, 21.281], [-6.974, 5.218, 21.278], [-3.859, 6.113, 21.284], [-9.199, 7.444, 21.293], [-6.082, 8.334, 21.283], [-8.293, 10.57, 21.276]]}}, {"contact_face": "(10-10)", "contact_strains_percent": [2.2, -4.6], "area_angstrom2": 80.5, "formula": "Al20B78In20Nb48P46", "electron_barrier_eV": 1.18, "hole_barrier_eV": 1.05, "interface_energy_J_per_m2": 0.99, "rough_electron_barriers_at_the_semiconductors_upper_and_lower_faces_from_the_field_in_its_middle_eV": [1.26, 1.1], "k_mesh": [4, 4, 1], "largest_force_eV_per_angstrom": 0.084, "relaxation_settled": true, "thickest_mixed_layer_angstrom": 0.0, "contact_atoms": 126, "contact_atoms_over_3.6_angstrom_from_the_semiconductors": 86, "structure_from_the_learned_potential": {"lattice_angstrom": [[4.012, 8.024, 0.0], [-8.024, 4.012, 0.0], [-5.793, -1.644, 39.424]], "species": ["Nb", "Nb", "Nb", "Nb", "Nb", "Nb", "Nb", "Nb", "B", "B", "B", "B", "B", "B", "B", "B", "B", "B", "B", "B", "B", "B", "Nb", "Nb", "Nb", "Nb", "Nb", "Nb", "Nb", "Nb", "P", "P", "P", "P", "P", "In", "In", "In", "In", "In", "P", "P", "P", "P", "P", "Al", "Al", "Al", "Al", "Al", "P", "P", "P", "P", "P", "In", "In", "In", "In", "In", "P", "P", "P", "P", "P", "Al", "Al", "Al", "Al", "Al", "P", "P", "P", "P", "P", "In", "In", "In", "In", "In", "P", "P", "P", "P", "P", "Al", "Al", "Al", "Al", "Al", "P", "P", "P", "P", "P", "In", "In", "In", "In", "In", "P", "P", "P", "P", "P", "Al", "Al", "Al", "Al", "Al", "P", "P", "P", "P", "P", "P", "Nb", "Nb", "Nb", "Nb", "Nb", "Nb", "Nb", "Nb", "B", "B", "B", "B", "B", "B", "B", "B", "B", "B", "B", "B", "B", "B", "B", "B", "Nb", "Nb", "Nb", "Nb", "Nb", "Nb", "Nb", "Nb", "B", "B", "B", "B", "B", "B", "B", "B", "B", "B", "B", "B", "B", "B", "B", "B", "Nb", "Nb", "Nb", "Nb", "Nb", "Nb", "Nb", "Nb", "B", "B", "B", "B", "B", "B", "B", "B", "B", "B", "B", "B", "B", "B", "B", "B", "Nb", "Nb", "Nb", "Nb", "Nb", "Nb", "Nb", "Nb", "B", "B", "B", "B", "B", "B", "B", "B", "B", "B", "B", "B", "B", "B", "B", "B"], "cartesian_positions_angstrom": [[0.794, 3.632, -15.522], [-4.244, 8.65, -15.508], [-3.215, 5.636, -15.501], [-6.215, 4.612, -15.51], [-2.215, 2.608, -15.505], [-0.232, 6.644, -15.493], [2.764, 7.661, -15.499], [-1.24, 9.672, -15.486], [-0.159, 1.625, -14.647], [-3.296, 10.648, -14.63], [-4.174, 3.641, -14.613], [-5.224, 6.627, -14.623], [-1.217, 4.624, -14.608], [1.767, 5.649, -14.601], [0.724, 8.64, -14.594], [-2.231, 7.655, -14.592], [-3.731, 7.141, -13.746], [0.276, 5.119, -13.745], [-6.715, 6.101, -13.722], [-0.741, 8.186, -13.698], [-4.762, 10.187, -13.69], [-2.71, 4.103, -13.687], [-0.721, 3.081, -12.938], [-5.738, 8.128, -12.918], [-7.733, 4.135, -12.907], [-2.751, 9.167, -12.889], [-4.745, 5.15, -12.866], [-3.707, 2.133, -12.862], [-1.718, 6.155, -12.835], [1.267, 7.124, -12.794], [-1.657, 1.124, -11.733], [0.273, 4.981, -11.72], [-3.76, 7.188, -11.709], [-5.746, 3.186, -11.699], [-0.764, 8.18, -11.565], [-6.016, 5.89, -10.15], [1.981, 6.451, -10.011], [-2.039, 5.562, -9.796], [-2.022, 2.669, -9.683], [-1.973, 9.738, -9.625], [0.083, 2.03, -8.356], [-4.108, 6.012, -8.326], [0.038, 6.049, -8.32], [-4.113, 10.01, -8.318], [-3.966, 1.994, -8.171], [0.07, 4.031, -7.026], [0.008, 0.025, -7.036], [-4.062, 7.991, -7.012], [-4.044, 4.057, -6.96], [0.011, 7.985, -6.95], [-6.045, 4.012, -5.686], [2.012, 4.012, -5.67], [2.035, 8.02, -5.696], [-1.977, 4.017, -5.73], [-2.034, 8.023, -5.716], [-2.006, 10.03, -4.14], [-6.018, 6.018, -4.14], [2.006, 6.018, -4.14], [-2.006, 2.006, -4.14], [-2.006, 6.018, -4.14], [0.0, 10.03, -2.588], [-4.012, 6.018, -2.588], [-4.012, 10.03, -2.588], [0.0, 2.006, -2.588], [0.0, 6.018, -2.588], [-4.012, 4.012, -1.294], [-4.012, 8.024, -1.294], [0.0, 0.0, -1.294], [0.0, 4.012, -1.294], [0.0, 8.024, -1.294], [-6.018, 4.012, 0.0], [2.006, 4.012, 0.0], [2.006, 8.024, 0.0], [-2.006, 4.012, 0.0], [-2.006, 8.024, 0.0], [-2.006, 10.03, 1.552], [-6.018, 6.018, 1.552], [2.006, 6.018, 1.552], [-2.006, 2.006, 1.552], [-2.006, 6.018, 1.552], [0.0, 10.03, 3.104], [-4.012, 6.018, 3.104], [-4.012, 10.03, 3.104], [0.0, 2.006, 3.104], [0.0, 6.018, 3.104], [-4.012, 4.012, 4.398], [-4.012, 8.024, 4.398], [0.0, 0.0, 4.398], [0.0, 4.012, 4.398], [0.0, 8.024, 4.398], [-6.047, 4.037, 5.706], [1.983, 4.039, 5.692], [2.03, 7.982, 5.692], [-1.976, 3.975, 5.706], [-2.006, 8.018, 5.674], [-2.13, 10.027, 7.222], [-1.884, 6.009, 7.223], [-6.155, 6.066, 7.262], [-1.872, 1.946, 7.26], [2.004, 6.011, 7.303], [0.0, 9.962, 8.566], [-4.014, 6.058, 8.569], [0.053, 5.981, 8.93], [-4.066, 10.041, 8.928], [-0.0, 1.994, 9.038], [-4.014, 3.996, 9.716], [-3.866, 7.913, 10.017], [-0.147, 8.109, 10.018], [-0.097, 4.026, 10.454], [-7.933, 3.971, 10.457], [-5.724, 3.521, 11.135], [-2.303, 4.462, 11.136], [-2.008, 8.005, 11.558], [1.132, 9.091, 11.835], [-5.133, 6.913, 11.84], [2.01, 5.994, 11.956], [-1.064, 9.998, 13.105], [-2.941, 6.009, 13.106], [-1.977, 3.031, 13.154], [-6.041, 4.953, 13.156], [-0.01, 7.054, 13.16], [-3.992, 8.951, 13.162], [1.016, 3.976, 13.175], [3.003, 8.016, 13.175], [0.002, 1.985, 13.992], [-4.009, 3.99, 13.99], [2.009, 5.996, 14.0], [-0.978, 5.014, 14.004], [-3.028, 10.99, 14.005], [0.99, 9.031, 14.005], [-4.995, 6.974, 14.008], [-2.002, 8.001, 14.073], [-2.503, 4.503, 14.889], [-5.516, 3.477, 14.889], [0.508, 5.512, 14.893], [-4.515, 10.491, 14.894], [-0.493, 8.51, 14.911], [-1.502, 1.486, 14.91], [-3.514, 7.496, 14.913], [-6.519, 6.495, 14.911], [-3.508, 2.489, 15.796], [-4.511, 5.495, 15.797], [1.507, 7.507, 15.797], [-5.513, 8.5, 15.799], [-0.503, 3.494, 15.811], [-7.516, 4.491, 15.811], [-1.503, 6.502, 15.814], [-2.503, 9.505, 15.814], [-0.492, 8.505, 16.725], [0.507, 5.498, 16.712], [-4.514, 10.507, 16.713], [-3.515, 7.5, 16.726], [-2.506, 4.495, 16.714], [-1.502, 1.482, 16.72], [-6.519, 6.5, 16.72], [-5.514, 3.487, 16.714], [-2.002, 8.003, 17.626], [-1.002, 4.994, 17.622], [2.009, 5.997, 17.619], [-5.015, 7.001, 17.625], [-4.01, 3.992, 17.62], [1.008, 9.006, 17.624], [0.002, 1.986, 17.623], [-3.006, 11.012, 17.623], [-3.006, 5.999, 18.52], [-2.004, 2.992, 18.518], [1.005, 3.995, 18.522], [-6.014, 4.997, 18.519], [-0.998, 10.012, 18.519], [0.006, 6.999, 18.522], [3.014, 8.004, 18.521], [-4.008, 9.008, 18.523], [-2.001, 8.002, 19.418], [-1.003, 4.995, 19.418], [2.011, 5.996, 19.419], [-5.016, 7.002, 19.421], [-4.012, 3.994, 19.418], [1.008, 9.005, 19.419], [0.001, 1.988, 19.42], [-3.005, 11.012, 19.419], [-3.509, 7.501, 20.322], [-2.511, 4.496, 20.321], [0.506, 5.496, 20.321], [-6.522, 6.502, 20.323], [-5.514, 3.492, 20.318], [-0.492, 8.503, 20.318], [-1.5, 1.486, 20.318], [-4.504, 10.51, 20.321], [-4.517, 5.506, 21.221], [-3.506, 2.492, 21.21], [-0.501, 3.5, 21.218], [-7.517, 4.497, 21.219], [-2.501, 9.503, 21.214], [-1.501, 6.499, 21.218], [1.517, 7.497, 21.218], [-5.514, 8.507, 21.22], [-3.51, 7.501, 22.12], [-2.516, 4.509, 22.123], [0.506, 5.495, 22.119], [-6.525, 6.515, 22.131], [-5.515, 3.494, 22.112], [-0.487, 8.491, 22.116], [-1.5, 1.486, 22.113], [-4.501, 10.498, 22.122], [-5.029, 7.006, 23.03], [-4.016, 4.003, 23.017], [-1.017, 5.001, 23.017], [0.001, 1.998, 23.021], [-3.002, 11.006, 23.013], [-1.988, 7.998, 23.007], [1.014, 9.0, 23.008], [2.027, 5.994, 23.023]]}, "structure_relaxed_in_r2scan": {"lattice_angstrom": [[4.012, 8.024, 0.0], [-8.024, 4.012, 0.0], [-5.794, -1.648, 39.489]], "species": ["Nb", "Nb", "Nb", "Nb", "Nb", "Nb", "Nb", "Nb", "B", "B", "B", "B", "B", "B", "B", "B", "B", "B", "B", "B", "B", "B", "Nb", "Nb", "Nb", "Nb", "Nb", "Nb", "Nb", "Nb", "P", "P", "P", "P", "P", "In", "In", "In", "In", "In", "P", "P", "P", "P", "P", "Al", "Al", "Al", "Al", "Al", "P", "P", "P", "P", "P", "In", "In", "In", "In", "In", "P", "P", "P", "P", "P", "Al", "Al", "Al", "Al", "Al", "P", "P", "P", "P", "P", "In", "In", "In", "In", "In", "P", "P", "P", "P", "P", "Al", "Al", "Al", "Al", "Al", "P", "P", "P", "P", "P", "In", "In", "In", "In", "In", "P", "P", "P", "P", "P", "Al", "Al", "Al", "Al", "Al", "P", "P", "P", "P", "P", "P", "Nb", "Nb", "Nb", "Nb", "Nb", "Nb", "Nb", "Nb", "B", "B", "B", "B", "B", "B", "B", "B", "B", "B", "B", "B", "B", "B", "B", "B", "Nb", "Nb", "Nb", "Nb", "Nb", "Nb", "Nb", "Nb", "B", "B", "B", "B", "B", "B", "B", "B", "B", "B", "B", "B", "B", "B", "B", "B", "Nb", "Nb", "Nb", "Nb", "Nb", "Nb", "Nb", "Nb", "B", "B", "B", "B", "B", "B", "B", "B", "B", "B", "B", "B", "B", "B", "B", "B", "Nb", "Nb", "Nb", "Nb", "Nb", "Nb", "Nb", "Nb", "B", "B", "B", "B", "B", "B", "B", "B", "B", "B", "B", "B", "B", "B", "B", "B"], "cartesian_positions_angstrom": [[0.785, 3.637, -15.54], [-4.234, 8.657, -15.54], [-3.23, 5.635, -15.529], [-6.226, 4.622, -15.516], [-2.234, 2.619, -15.522], [-0.221, 6.652, -15.543], [2.775, 7.653, -15.524], [-1.225, 9.663, -15.518], [-0.179, 1.628, -14.634], [-3.271, 10.648, -14.624], [-4.205, 3.63, -14.603], [-5.237, 6.629, -14.62], [-1.239, 4.636, -14.611], [1.778, 5.663, -14.612], [0.752, 8.638, -14.605], [-2.229, 7.654, -14.603], [-3.728, 7.137, -13.753], [0.271, 5.138, -13.766], [-6.728, 6.108, -13.682], [-0.738, 8.177, -13.698], [-4.763, 10.195, -13.667], [-2.729, 4.104, -13.653], [-0.738, 3.106, -12.941], [-5.735, 8.144, -12.953], [-7.739, 4.138, -12.921], [-2.752, 9.147, -12.88], [-4.758, 5.161, -12.865], [-3.729, 2.104, -12.873], [-1.723, 6.163, -12.815], [1.26, 7.135, -12.809], [-1.66, 1.139, -11.765], [0.299, 4.99, -11.711], [-3.79, 7.184, -11.684], [-5.748, 3.178, -11.747], [-0.764, 8.146, -11.506], [-5.978, 5.774, -10.085], [1.921, 6.557, -9.946], [-2.012, 5.524, -9.785], [-2.007, 2.67, -9.675], [-1.985, 9.742, -9.642], [0.091, 2.003, -8.364], [-4.072, 6.003, -8.316], [0.015, 6.044, -8.281], [-4.124, 10.012, -8.345], [-3.972, 1.988, -8.186], [0.078, 4.012, -7.023], [0.012, 0.008, -7.031], [-4.06, 7.997, -7.017], [-4.036, 4.038, -6.953], [-0.002, 7.993, -6.937], [-6.041, 4.009, -5.684], [2.018, 4.011, -5.67], [2.031, 8.022, -5.696], [-1.971, 4.009, -5.725], [-2.043, 8.029, -5.706], [-2.006, 10.03, -4.14], [-6.018, 6.018, -4.14], [2.006, 6.018, -4.14], [-2.006, 2.006, -4.14], [-2.006, 6.018, -4.14], [0.0, 10.03, -2.588], [-4.012, 6.018, -2.588], [-4.012, 10.03, -2.588], [0.0, 2.006, -2.588], [0.0, 6.018, -2.588], [-4.012, 4.012, -1.294], [-4.012, 8.024, -1.294], [0.0, 0.0, -1.294], [0.0, 4.012, -1.294], [0.0, 8.024, -1.294], [-6.018, 4.012, 0.0], [2.006, 4.012, 0.0], [2.006, 8.024, 0.0], [-2.006, 4.012, 0.0], [-2.006, 8.024, 0.0], [-2.006, 10.03, 1.552], [-6.018, 6.018, 1.552], [2.006, 6.018, 1.552], [-2.006, 2.006, 1.552], [-2.006, 6.018, 1.552], [0.0, 10.03, 3.104], [-4.012, 6.018, 3.104], [-4.012, 10.03, 3.104], [0.0, 2.006, 3.104], [0.0, 6.018, 3.104], [-4.012, 4.012, 4.398], [-4.012, 8.024, 4.398], [0.0, 0.0, 4.398], [0.0, 4.012, 4.398], [0.0, 8.024, 4.398], [-6.044, 4.044, 5.703], [1.987, 4.032, 5.69], [2.025, 7.994, 5.689], [-1.98, 3.972, 5.703], [-2.006, 8.019, 5.68], [-2.119, 10.036, 7.215], [-1.892, 6.001, 7.216], [-6.146, 6.064, 7.262], [-1.877, 1.949, 7.261], [2.004, 6.013, 7.278], [-0.003, 9.97, 8.586], [-4.007, 6.058, 8.587], [0.051, 5.995, 8.902], [-4.064, 10.032, 8.897], [-0.0, 1.995, 9.023], [-4.012, 4.003, 9.743], [-3.862, 7.933, 10.016], [-0.155, 8.096, 10.014], [-0.08, 4.035, 10.405], [-7.943, 3.961, 10.4], [-5.764, 3.499, 11.129], [-2.26, 4.493, 11.132], [-2.006, 8.008, 11.571], [1.132, 9.114, 11.801], [-5.14, 6.898, 11.797], [2.002, 6.0, 11.88], [-1.068, 9.994, 13.08], [-2.941, 6.018, 13.087], [-1.973, 3.034, 13.152], [-6.051, 4.954, 13.149], [-0.002, 7.056, 13.124], [-4.008, 8.949, 13.124], [1.021, 3.973, 13.156], [2.996, 8.029, 13.154], [-0.002, 1.986, 13.955], [-4.014, 3.994, 13.976], [2.007, 5.998, 13.965], [-0.974, 5.016, 13.958], [-3.031, 10.996, 13.961], [0.991, 9.029, 13.995], [-5.001, 6.978, 13.998], [-2.005, 8.008, 14.057], [-2.501, 4.516, 14.855], [-5.521, 3.472, 14.854], [0.504, 5.519, 14.865], [-4.514, 10.492, 14.864], [-0.494, 8.5, 14.885], [-1.5, 1.484, 14.894], [-3.513, 7.51, 14.887], [-6.525, 6.5, 14.892], [-3.512, 2.486, 15.796], [-4.512, 5.498, 15.8], [1.512, 7.499, 15.822], [-5.524, 8.513, 15.822], [-0.494, 3.505, 15.803], [-7.524, 4.482, 15.8], [-1.497, 6.51, 15.824], [-2.513, 9.502, 15.822], [-0.492, 8.512, 16.708], [0.507, 5.499, 16.702], [-4.516, 10.509, 16.703], [-3.516, 7.5, 16.706], [-2.501, 4.498, 16.699], [-1.496, 1.491, 16.703], [-6.526, 6.496, 16.708], [-5.52, 3.491, 16.696], [-2.004, 8.005, 17.622], [-1.002, 4.995, 17.616], [2.009, 6.0, 17.616], [-5.019, 7.002, 17.612], [-4.013, 3.993, 17.608], [1.01, 9.007, 17.615], [-0.001, 1.988, 17.614], [-3.006, 11.011, 17.616], [-3.01, 5.998, 18.532], [-2.01, 2.982, 18.528], [0.998, 3.996, 18.534], [-6.014, 4.994, 18.532], [-1.002, 10.018, 18.53], [-0.003, 6.993, 18.522], [3.013, 8.006, 18.534], [-4.008, 9.012, 18.527], [-2.001, 8.002, 19.432], [-1.005, 4.998, 19.432], [2.012, 5.996, 19.43], [-5.019, 7.003, 19.426], [-4.014, 3.997, 19.427], [1.009, 9.004, 19.427], [-0.001, 1.99, 19.423], [-3.005, 11.012, 19.43], [-3.51, 7.505, 20.348], [-2.511, 4.496, 20.341], [0.504, 5.5, 20.351], [-6.524, 6.505, 20.345], [-5.513, 3.49, 20.343], [-0.494, 8.502, 20.344], [-1.503, 1.484, 20.342], [-4.507, 10.507, 20.344], [-4.522, 5.502, 21.238], [-3.507, 2.485, 21.246], [-0.503, 3.496, 21.236], [-7.521, 4.493, 21.255], [-2.5, 9.5, 21.232], [-1.5, 6.504, 21.234], [1.518, 7.502, 21.242], [-5.513, 8.499, 21.233], [-3.513, 7.502, 22.158], [-2.518, 4.519, 22.166], [0.507, 5.494, 22.16], [-6.527, 6.523, 22.174], [-5.516, 3.492, 22.148], [-0.488, 8.478, 22.164], [-1.502, 1.488, 22.148], [-4.504, 10.49, 22.171], [-5.016, 7.012, 23.079], [-4.011, 4.005, 23.053], [-1.004, 4.999, 23.07], [-0.004, 1.992, 23.06], [-3.016, 11.006, 23.058], [-2.0, 7.998, 23.066], [1.004, 8.992, 23.057], [2.01, 5.987, 23.077]]}}, {"contact_face": "(0001)", "contact_strains_percent": [1.7, -5.0], "area_angstrom2": 96.6, "formula": "Al24B96In24Nb59P55", "electron_barrier_eV": 1.01, "hole_barrier_eV": 1.22, "interface_energy_J_per_m2": 1.31, "k_mesh": [4, 4, 1], "largest_force_eV_per_angstrom": 0.077, "relaxation_settled": true, "thickest_mixed_layer_angstrom": 0.0, "contact_atoms": 155, "contact_atoms_over_3.6_angstrom_from_the_semiconductors": 119, "structure_from_the_learned_potential": {"lattice_angstrom": [[4.012, 8.024, 0.0], [-8.024, 8.024, 0.0], [0.336, -2.764, 39.793]], "species": ["B", "B", "B", "B", "B", "B", "B", "B", "B", "B", "B", "B", "B", "B", "B", "B", "B", "B", "B", "B", "B", "B", "B", "B", "Nb", "Nb", "Nb", "Nb", "Nb", "Nb", "Nb", "Nb", "Nb", "Nb", "Nb", "Nb", "P", "P", "P", "P", "P", "P", "P", "In", "In", "In", "In", "In", "In", "P", "P", "P", "P", "P", "P", "Al", "Al", "Al", "Al", "Al", "Al", "P", "P", "P", "P", "P", "P", "In", "In", "In", "In", "In", "In", "P", "P", "P", "P", "P", "P", "Al", "Al", "Al", "Al", "Al", "Al", "P", "P", "P", "P", "P", "P", "In", "In", "In", "In", "In", "In", "P", "P", "P", "P", "P", "P", "Al", "Al", "Al", "Al", "Al", "Al", "P", "P", "P", "P", "P", "P", "In", "In", "In", "In", "In", "In", "P", "P", "P", "P", "P", "P", "Al", "Al", "Al", "Al", "Al", "Al", "P", "P", "P", "P", "P", "P", "Nb", "Nb", "Nb", "Nb", "Nb", "Nb", "Nb", "Nb", "Nb", "Nb", "Nb", "B", "B", "B", "B", "B", "B", "B", "B", "B", "B", "B", "B", "B", "B", "B", "B", "B", "B", "B", "B", "B", "B", "B", "B", "Nb", "Nb", "Nb", "Nb", "Nb", "Nb", "Nb", "Nb", "Nb", "Nb", "Nb", "Nb", "B", "B", "B", "B", "B", "B", "B", "B", "B", "B", "B", "B", "B", "B", "B", "B", "B", "B", "B", "B", "B", "B", "B", "B", "Nb", "Nb", "Nb", "Nb", "Nb", "Nb", "Nb", "Nb", "Nb", "Nb", "Nb", "Nb", "B", "B", "B", "B", "B", "B", "B", "B", "B", "B", "B", "B", "B", "B", "B", "B", "B", "B", "B", "B", "B", "B", "B", "B", "Nb", "Nb", "Nb", "Nb", "Nb", "Nb", "Nb", "Nb", "Nb", "Nb", "Nb", "Nb"], "cartesian_positions_angstrom": [[0.128, 1.645, -14.828], [-1.442, 2.518, -14.817], [-4.906, 9.672, -14.81], [-7.792, 7.88, -14.805], [-6.454, 10.567, -14.801], [-4.794, 7.888, -14.802], [-1.549, 4.297, -14.796], [-6.239, 6.984, -14.793], [-3.45, 10.546, -14.788], [-3.105, 5.182, -14.789], [1.116, 9.638, -14.788], [-0.558, 12.313, -14.789], [-1.895, 9.638, -14.78], [-2.11, 13.212, -14.784], [-0.447, 10.511, -14.783], [1.226, 7.87, -14.774], [-1.773, 7.862, -14.771], [1.455, 4.308, -14.771], [-3.227, 6.97, -14.773], [2.795, 6.975, -14.769], [-5.12, 13.214, -14.764], [-3.568, 12.318, -14.766], [-0.097, 5.199, -14.745], [-0.221, 6.968, -14.736], [2.702, 8.777, -13.279], [-3.35, 8.76, -13.241], [-6.346, 8.791, -13.228], [-3.021, 3.412, -13.236], [-0.015, 3.415, -13.185], [-4.688, 6.082, -13.185], [-3.628, 14.094, -13.17], [-1.996, 11.422, -13.168], [-1.69, 6.062, -13.153], [1.393, 6.088, -13.136], [-5.021, 11.422, -13.124], [-0.33, 8.708, -13.116], [-6.168, 7.196, -11.427], [-0.405, 12.38, -11.402], [-3.509, 12.324, -11.358], [-2.091, 7.881, -11.335], [1.414, 4.268, -11.329], [1.421, 8.121, -11.303], [-1.606, 4.017, -11.301], [-5.745, 9.884, -10.436], [-1.86, 10.226, -10.209], [-1.885, 2.011, -9.69], [1.893, 6.158, -9.724], [-2.014, 5.979, -9.676], [-2.074, 13.713, -9.463], [-3.94, 10.038, -8.529], [0.287, 1.952, -8.445], [-0.021, 10.08, -8.338], [-0.04, 6.039, -8.138], [-4.163, 14.068, -8.14], [-3.988, 6.018, -8.126], [-4.07, 11.95, -7.043], [-3.992, 8.133, -7.042], [0.049, 3.921, -7.032], [0.034, 0.082, -6.974], [-0.016, 8.101, -6.965], [0.014, 11.999, -6.921], [-2.048, 12.022, -5.719], [-5.979, 8.038, -5.705], [2.005, 3.982, -5.688], [2.013, 8.055, -5.701], [-1.959, 3.98, -5.7], [-2.02, 8.052, -5.694], [-2.006, 10.03, -4.14], [-6.018, 6.018, -4.14], [-6.018, 10.03, -4.14], [2.006, 6.018, -4.14], [2.006, 10.03, -4.14], [-2.006, 6.018, -4.14], [0.0, 10.03, -2.588], [-4.012, 6.018, -2.588], [-4.012, 10.03, -2.588], [-4.012, 14.041, -2.588], [0.0, 2.006, -2.588], [0.0, 6.018, -2.588], [0.0, 12.035, -1.294], [-4.012, 8.024, -1.294], [-4.012, 12.035, -1.294], [0.0, 0.0, -1.294], [0.0, 4.012, -1.294], [0.0, 8.024, -1.294], [-2.006, 12.035, 0.0], [-6.018, 8.024, 0.0], [2.006, 4.012, 0.0], [2.006, 8.024, 0.0], [-2.006, 4.012, 0.0], [-2.006, 8.024, 0.0], [-2.006, 10.03, 1.552], [-6.018, 6.018, 1.552], [-6.018, 10.03, 1.552], [2.006, 6.018, 1.552], [2.006, 10.03, 1.552], [-2.006, 6.018, 1.552], [0.0, 10.03, 3.104], [-4.012, 6.018, 3.104], [-4.012, 10.03, 3.104], [-4.012, 14.041, 3.104], [0.0, 2.006, 3.104], [0.0, 6.018, 3.104], [0.0, 12.035, 4.398], [-4.012, 8.024, 4.398], [-4.012, 12.035, 4.398], [0.0, 0.0, 4.398], [0.0, 4.012, 4.398], [0.0, 8.024, 4.398], [-1.999, 11.935, 5.639], [-6.024, 8.113, 5.64], [1.98, 4.11, 5.703], [1.994, 8.009, 5.748], [-1.993, 4.013, 5.748], [-1.98, 7.915, 5.702], [-6.018, 6.013, 6.981], [-1.946, 9.923, 7.202], [-6.086, 10.127, 7.203], [2.002, 10.023, 7.305], [1.856, 6.046, 7.403], [-1.86, 5.979, 7.402], [-3.928, 14.049, 8.574], [-4.097, 5.986, 8.576], [-4.015, 10.017, 8.648], [-0.02, 9.864, 8.869], [0.014, 2.148, 8.871], [-0.001, 6.007, 9.248], [-3.76, 12.048, 9.819], [-4.262, 7.988, 9.821], [-7.927, 8.027, 9.83], [-0.094, 12.005, 9.831], [0.077, 3.889, 10.629], [-0.078, 8.123, 10.63], [-1.916, 12.255, 11.273], [-6.107, 7.775, 11.274], [-2.568, 7.707, 11.323], [-5.455, 12.321, 11.323], [2.408, 7.711, 11.351], [-2.403, 4.292, 11.35], [-0.302, 11.368, 13.118], [0.311, 0.624, 13.126], [-2.003, 14.022, 13.126], [-3.382, 11.373, 13.138], [-4.629, 8.642, 13.14], [2.927, 6.001, 13.156], [-2.92, 5.994, 13.156], [-1.285, 3.312, 13.25], [1.293, 8.682, 13.252], [1.605, 3.295, 13.249], [-1.595, 8.699, 13.25], [1.392, 6.859, 14.734], [-1.384, 5.135, 14.735], [-4.434, 5.108, 14.725], [-3.582, 14.906, 14.726], [-4.553, 6.888, 14.725], [-3.461, 13.127, 14.726], [-1.886, 12.231, 14.74], [-6.128, 7.784, 14.742], [1.544, 5.104, 14.766], [-1.533, 6.889, 14.766], [-6.241, 9.536, 14.763], [-1.772, 10.48, 14.764], [-3.218, 9.578, 14.76], [-4.795, 10.438, 14.76], [-2.875, 4.221, 14.789], [-4.912, 12.225, 14.782], [-3.102, 7.79, 14.783], [2.882, 7.771, 14.79], [-1.234, 1.524, 14.804], [1.241, 10.471, 14.804], [0.113, 4.221, 14.81], [-0.104, 7.773, 14.812], [-0.211, 9.601, 14.833], [0.22, 2.392, 14.832], [1.343, 8.668, 16.469], [-5.013, 14.017, 16.44], [-3.336, 11.348, 16.438], [-1.669, 8.682, 16.457], [0.006, 5.997, 16.501], [-6.343, 11.335, 16.455], [-4.675, 8.668, 16.436], [-3.0, 5.999, 16.44], [-1.333, 3.326, 16.468], [-7.681, 8.654, 16.463], [-2.0, 14.02, 16.41], [-0.331, 11.363, 16.466], [2.911, 7.777, 18.178], [-3.443, 13.132, 18.163], [-1.778, 10.462, 18.176], [-0.106, 7.785, 18.182], [1.575, 5.103, 18.173], [-4.779, 10.454, 18.169], [-3.116, 7.783, 18.172], [-1.446, 5.108, 18.178], [0.235, 2.427, 18.178], [-6.116, 7.775, 18.167], [-4.453, 5.115, 18.17], [1.233, 10.458, 18.182], [-1.222, 1.534, 18.182], [-3.56, 14.902, 18.17], [-1.896, 12.241, 18.167], [-0.225, 9.564, 18.18], [1.456, 6.885, 18.18], [-4.897, 12.233, 18.17], [-3.234, 9.562, 18.17], [-1.565, 6.889, 18.174], [0.116, 4.207, 18.179], [-6.235, 9.554, 18.175], [-4.571, 6.884, 18.164], [-2.9, 4.216, 18.178], [1.343, 8.672, 19.889], [-5.006, 14.018, 19.887], [-3.337, 11.348, 19.887], [-1.668, 8.673, 19.889], [0.006, 5.996, 19.881], [-6.344, 11.345, 19.884], [-4.674, 8.672, 19.89], [-3.006, 5.998, 19.886], [-1.331, 3.322, 19.886], [-7.681, 8.67, 19.888], [-2.0, 14.021, 19.892], [-0.331, 11.349, 19.887], [2.906, 7.781, 21.602], [-3.446, 13.129, 21.604], [-1.773, 10.456, 21.605], [-0.103, 7.778, 21.604], [1.568, 5.104, 21.602], [-4.782, 10.459, 21.603], [-3.109, 7.781, 21.603], [-1.438, 5.105, 21.604], [0.234, 2.435, 21.604], [-6.119, 7.784, 21.6], [-4.446, 5.106, 21.604], [1.236, 10.456, 21.606], [-1.224, 1.537, 21.604], [-3.565, 14.91, 21.603], [-1.893, 12.233, 21.607], [-0.222, 9.559, 21.604], [1.449, 6.882, 21.602], [-4.903, 12.233, 21.606], [-3.229, 9.562, 21.603], [-1.558, 6.882, 21.603], [0.113, 4.209, 21.605], [-6.238, 9.564, 21.602], [-4.565, 6.886, 21.603], [-2.895, 4.209, 21.607], [1.341, 8.665, 23.325], [-5.013, 14.018, 23.32], [-3.339, 11.344, 23.331], [-1.667, 8.669, 23.329], [0.004, 5.985, 23.329], [-6.347, 11.348, 23.338], [-4.674, 8.682, 23.32], [-2.998, 5.995, 23.329], [-1.325, 3.321, 23.334], [-7.677, 8.683, 23.32], [-1.998, 14.027, 23.32], [-0.327, 11.345, 23.332]]}, "structure_relaxed_in_r2scan": {"lattice_angstrom": [[4.012, 8.024, 0.0], [-8.024, 8.024, 0.0], [0.356, -2.795, 39.736]], "species": ["B", "B", "B", "B", "B", "B", "B", "B", "B", "B", "B", "B", "B", "B", "B", "B", "B", "B", "B", "B", "B", "B", "B", "B", "Nb", "Nb", "Nb", "Nb", "Nb", "Nb", "Nb", "Nb", "Nb", "Nb", "Nb", "Nb", "P", "P", "P", "P", "P", "P", "P", "In", "In", "In", "In", "In", "In", "P", "P", "P", "P", "P", "P", "Al", "Al", "Al", "Al", "Al", "Al", "P", "P", "P", "P", "P", "P", "In", "In", "In", "In", "In", "In", "P", "P", "P", "P", "P", "P", "Al", "Al", "Al", "Al", "Al", "Al", "P", "P", "P", "P", "P", "P", "In", "In", "In", "In", "In", "In", "P", "P", "P", "P", "P", "P", "Al", "Al", "Al", "Al", "Al", "Al", "P", "P", "P", "P", "P", "P", "In", "In", "In", "In", "In", "In", "P", "P", "P", "P", "P", "P", "Al", "Al", "Al", "Al", "Al", "Al", "P", "P", "P", "P", "P", "P", "Nb", "Nb", "Nb", "Nb", "Nb", "Nb", "Nb", "Nb", "Nb", "Nb", "Nb", "B", "B", "B", "B", "B", "B", "B", "B", "B", "B", "B", "B", "B", "B", "B", "B", "B", "B", "B", "B", "B", "B", "B", "B", "Nb", "Nb", "Nb", "Nb", "Nb", "Nb", "Nb", "Nb", "Nb", "Nb", "Nb", "Nb", "B", "B", "B", "B", "B", "B", "B", "B", "B", "B", "B", "B", "B", "B", "B", "B", "B", "B", "B", "B", "B", "B", "B", "B", "Nb", "Nb", "Nb", "Nb", "Nb", "Nb", "Nb", "Nb", "Nb", "Nb", "Nb", "Nb", "B", "B", "B", "B", "B", "B", "B", "B", "B", "B", "B", "B", "B", "B", "B", "B", "B", "B", "B", "B", "B", "B", "B", "B", "Nb", "Nb", "Nb", "Nb", "Nb", "Nb", "Nb", "Nb", "Nb", "Nb", "Nb", "Nb"], "cartesian_positions_angstrom": [[0.113, 1.677, -14.832], [-1.461, 2.549, -14.831], [-4.92, 9.708, -14.828], [-7.812, 7.918, -14.818], [-6.466, 10.598, -14.807], [-4.806, 7.924, -14.813], [-1.562, 4.326, -14.83], [-6.253, 7.023, -14.822], [-3.462, 10.581, -14.806], [-3.124, 5.222, -14.816], [1.093, 9.665, -14.802], [-0.571, 12.356, -14.841], [-1.91, 9.67, -14.804], [-2.127, 13.254, -14.802], [-0.465, 10.548, -14.802], [1.203, 7.906, -14.811], [-1.788, 7.899, -14.807], [1.437, 4.336, -14.806], [-3.237, 7.004, -14.795], [2.772, 7.018, -14.78], [-5.14, 13.257, -14.786], [-3.583, 12.353, -14.816], [-0.116, 5.232, -14.775], [-0.238, 7.005, -14.746], [2.646, 8.806, -13.281], [-3.34, 8.788, -13.273], [-6.356, 8.808, -13.24], [-3.045, 3.465, -13.287], [-0.037, 3.459, -13.207], [-4.701, 6.123, -13.179], [-3.637, 14.13, -13.194], [-2.009, 11.488, -13.195], [-1.708, 6.101, -13.178], [1.368, 6.116, -13.156], [-5.024, 11.488, -13.124], [-0.348, 8.734, -13.088], [-6.262, 7.256, -11.401], [-0.43, 12.391, -11.399], [-3.486, 12.343, -11.353], [-2.165, 7.839, -11.346], [1.387, 4.255, -11.354], [1.377, 8.099, -11.298], [-1.616, 3.908, -11.295], [-5.76, 9.889, -10.404], [-1.824, 10.186, -10.224], [-1.87, 1.93, -9.652], [1.9, 6.128, -9.732], [-1.992, 5.928, -9.712], [-2.048, 13.752, -9.448], [-3.917, 10.032, -8.538], [0.297, 1.94, -8.413], [-0.018, 10.066, -8.33], [-0.038, 6.02, -8.139], [-4.153, 14.051, -8.139], [-3.958, 6.003, -8.128], [-4.059, 11.939, -7.042], [-3.976, 8.119, -7.041], [0.048, 3.914, -7.018], [0.036, 0.056, -6.961], [-0.019, 8.082, -6.964], [0.017, 11.991, -6.919], [-2.043, 12.024, -5.71], [-5.971, 8.032, -5.7], [2.012, 3.983, -5.684], [2.011, 8.049, -5.695], [-1.96, 3.983, -5.691], [-2.015, 8.046, -5.682], [-2.006, 10.03, -4.14], [-6.018, 6.018, -4.14], [-6.018, 10.03, -4.14], [2.006, 6.018, -4.14], [2.006, 10.03, -4.14], [-2.006, 6.018, -4.14], [0.0, 10.03, -2.588], [-4.012, 6.018, -2.588], [-4.012, 10.03, -2.588], [-4.012, 14.041, -2.588], [0.0, 2.006, -2.588], [0.0, 6.018, -2.588], [0.0, 12.035, -1.294], [-4.012, 8.024, -1.294], [-4.012, 12.035, -1.294], [0.0, 0.0, -1.294], [0.0, 4.012, -1.294], [0.0, 8.024, -1.294], [-2.006, 12.035, 0.0], [-6.018, 8.024, 0.0], [2.006, 4.012, 0.0], [2.006, 8.024, 0.0], [-2.006, 4.012, 0.0], [-2.006, 8.024, 0.0], [-2.006, 10.03, 1.552], [-6.018, 6.018, 1.552], [-6.018, 10.03, 1.552], [2.006, 6.018, 1.552], [2.006, 10.03, 1.552], [-2.006, 6.018, 1.552], [0.0, 10.03, 3.104], [-4.012, 6.018, 3.104], [-4.012, 10.03, 3.104], [-4.012, 14.041, 3.104], [0.0, 2.006, 3.104], [0.0, 6.018, 3.104], [0.0, 12.035, 4.398], [-4.012, 8.024, 4.398], [-4.012, 12.035, 4.398], [0.0, 0.0, 4.398], [0.0, 4.012, 4.398], [0.0, 8.024, 4.398], [-2.0, 11.936, 5.641], [-6.023, 8.116, 5.642], [1.981, 4.116, 5.701], [1.994, 8.01, 5.749], [-1.993, 4.018, 5.748], [-1.981, 7.913, 5.701], [-6.017, 6.013, 6.986], [-1.934, 9.917, 7.203], [-6.088, 10.134, 7.203], [2.006, 10.025, 7.312], [1.854, 6.046, 7.412], [-1.852, 5.98, 7.411], [-3.926, 14.052, 8.584], [-4.095, 5.986, 8.581], [-4.012, 10.021, 8.644], [-0.021, 9.866, 8.885], [0.022, 2.151, 8.885], [0.0, 6.01, 9.262], [-3.73, 12.044, 9.81], [-4.289, 7.993, 9.804], [-7.912, 8.035, 9.831], [-0.108, 12.005, 9.832], [0.086, 3.876, 10.671], [-0.086, 8.139, 10.672], [-1.911, 12.24, 11.302], [-6.106, 7.791, 11.296], [-2.656, 7.725, 11.371], [-5.369, 12.306, 11.372], [2.442, 7.734, 11.38], [-2.442, 4.272, 11.387], [-0.324, 11.419, 13.13], [0.334, 0.585, 13.124], [-2.002, 14.03, 13.128], [-3.391, 11.405, 13.156], [-4.628, 8.624, 13.15], [2.919, 6.015, 13.213], [-2.91, 5.992, 13.216], [-1.284, 3.339, 13.281], [1.296, 8.668, 13.277], [1.607, 3.317, 13.278], [-1.602, 8.685, 13.276], [1.406, 6.872, 14.755], [-1.397, 5.135, 14.753], [-4.448, 5.115, 14.755], [-3.566, 14.914, 14.759], [-4.557, 6.898, 14.744], [-3.455, 13.13, 14.742], [-1.89, 12.242, 14.776], [-6.126, 7.788, 14.777], [1.541, 5.112, 14.773], [-1.531, 6.895, 14.774], [-6.244, 9.538, 14.772], [-1.771, 10.489, 14.775], [-3.219, 9.582, 14.768], [-4.796, 10.443, 14.772], [-2.882, 4.223, 14.825], [-4.908, 12.229, 14.822], [-3.107, 7.8, 14.823], [2.89, 7.782, 14.822], [-1.228, 1.524, 14.809], [1.235, 10.479, 14.809], [0.112, 4.231, 14.818], [-0.102, 7.776, 14.816], [-0.212, 9.605, 14.839], [0.22, 2.399, 14.844], [1.34, 8.673, 16.518], [-5.006, 14.018, 16.46], [-3.342, 11.354, 16.504], [-1.671, 8.692, 16.508], [0.005, 6.001, 16.487], [-6.346, 11.338, 16.511], [-4.676, 8.675, 16.508], [-3.008, 6.012, 16.458], [-1.336, 3.33, 16.515], [-7.686, 8.667, 16.54], [-1.999, 14.025, 16.449], [-0.325, 11.362, 16.542], [2.906, 7.778, 18.171], [-3.446, 13.136, 18.152], [-1.776, 10.462, 18.18], [-0.107, 7.786, 18.186], [1.575, 5.103, 18.165], [-4.781, 10.462, 18.167], [-3.115, 7.789, 18.173], [-1.443, 5.111, 18.168], [0.232, 2.435, 18.181], [-6.119, 7.779, 18.165], [-4.445, 5.116, 18.167], [1.238, 10.46, 18.179], [-1.227, 1.545, 18.174], [-3.567, 14.909, 18.165], [-1.893, 12.246, 18.17], [-0.221, 9.57, 18.174], [1.452, 6.888, 18.162], [-4.897, 12.236, 18.175], [-3.229, 9.566, 18.168], [-1.566, 6.897, 18.16], [0.115, 4.214, 18.18], [-6.236, 9.567, 18.174], [-4.567, 6.889, 18.153], [-2.894, 4.222, 18.176], [1.348, 8.668, 19.864], [-5.003, 14.02, 19.854], [-3.338, 11.349, 19.878], [-1.668, 8.676, 19.879], [0.003, 6.0, 19.852], [-6.343, 11.354, 19.891], [-4.677, 8.678, 19.858], [-3.002, 6.003, 19.854], [-1.331, 3.326, 19.895], [-7.686, 8.672, 19.856], [-1.999, 14.024, 19.837], [-0.327, 11.351, 19.875], [2.907, 7.782, 21.542], [-3.443, 13.132, 21.543], [-1.77, 10.46, 21.564], [-0.101, 7.781, 21.552], [1.572, 5.106, 21.545], [-4.778, 10.461, 21.556], [-3.11, 7.784, 21.552], [-1.438, 5.106, 21.547], [0.236, 2.438, 21.56], [-6.121, 7.784, 21.539], [-4.447, 5.11, 21.546], [1.239, 10.457, 21.559], [-1.22, 1.541, 21.554], [-3.562, 14.913, 21.551], [-1.89, 12.242, 21.543], [-0.216, 9.563, 21.551], [1.451, 6.889, 21.553], [-4.901, 12.244, 21.562], [-3.228, 9.57, 21.549], [-1.557, 6.889, 21.549], [0.115, 4.216, 21.558], [-6.236, 9.57, 21.55], [-4.566, 6.891, 21.548], [-2.893, 4.216, 21.554], [1.344, 8.66, 23.212], [-5.009, 14.026, 23.202], [-3.342, 11.354, 23.248], [-1.66, 8.673, 23.22], [0.002, 5.992, 23.212], [-6.346, 11.351, 23.253], [-4.669, 8.677, 23.201], [-2.999, 5.996, 23.2], [-1.312, 3.315, 23.239], [-7.675, 8.681, 23.198], [-1.998, 14.027, 23.199], [-0.323, 11.35, 23.24]]}}], "notes_on_the_results": {"notes": ["in cells 1, 2 and 3 the two interfaces together are rich in the semiconductor's anions, as the search could choose among a face's endings and add atoms; a real contact with fewer to draw on could have another barrier", "the search could add or remove atoms at the chemical potentials given, as if from a reservoir, and the interface energy includes what that gained; had the two crystals been their only source, with pure elements left over or the alloy's proportions shifted, the same cells would give 2.25 J/m², or less if those elements reacted in turn", "along (001) this ordered alloy is a stack of pure planes, and the search tried only three of each face's four endings, so which parent compound's layer meets the contact, and a surplus of up to a plane, may come from that limit or from only a slight preference"]}, "run_times": ["structure search with the learned potential PET-MAD, 7 runs (155 to 266 atoms): 666 to 1,640 s each on 16 vCPUs (AMD EPYC, Intel Xeon).", "r²SCAN relaxation in our DFT code, 3 runs (204 to 258 atoms): 206 to 520 s each on 16 vCPUs (AMD EPYC).", "r²SCAN single point in our DFT code (204 atoms): 1,063 s on 16 vCPUs (AMD EPYC).", "r²SCAN single point in our DFT code (212 atoms): 372 s on 16 vCPUs (AMD EPYC).", "r²SCAN single point in our DFT code (258 atoms): 225 s on 60 vCPUs (AMD EPYC)."]}